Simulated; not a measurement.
{"formula": "La2NiCuZn4", "space_group": "Amm2", "property": "plasma frequency and Fermi velocity", "method": {"name": "r²SCAN", "program": "The DFT code and BoltzTraP2 26.3.1", "known_error": "In our tests on 28 metals, its plasma frequencies missed the measured ones by 13% in the median and were mostly too high, most of all in the magnets Fe and FeSn, at 1.7 and 2.6 times the measured."}, "notes": ["BoltzTraP2 interpolated the bands from 1615 irreducible k-points. The sums over the Fermi surface are at 300 K, without spin–orbit coupling. The plasma frequency is Drude's, unscreened. All electrons are taken to have one mean free path λ, which isn't calculated. Correlations that make electrons heavier are left out."], "structure": {"cell": {"a": 7.239, "b": 4.229, "c": 9.771}, "sites": [["La", "2a", 0, 0, 0], ["La", "2b", 0.5, 0, 0.118], ["Ni", "2a", 0, 0, 0.2685], ["Cu", "2b", 0.5, 0, 0.8334], ["Zn", "4c", 0.1882, 0, 0.714], ["Zn", "4c", 0.3045, 0, 0.3989]], "relaxed_in": "r²SCAN", "starting_structure": "a calculated one from the Open Quantum Materials Database"}, "values": {"plasma_frequency_eV": 3.29, "rms_fermi_velocity_1e5_m_per_s": 4.62, "resistivity_times_mean_free_path_1e-16_ohm_m2": 22.2, "lowest_plasma_frequency_eV": 2.52, "highest_plasma_frequency_eV": 3.76, "resistivity_times_mean_free_path_along_best_axis_1e-16_ohm_m2": 17.8, "resistivity_times_mean_free_path_along_worst_axis_1e-16_ohm_m2": 35.3}, "ground_state": {"method": "r²SCAN", "program": "dft", "energy_above_hull_meV_per_atom": 11, "magnetic_order": "none"}, "notes_on_the_results": {"notes": ["The plasma frequency is 3.76 eV along b, 3.47 along a and 2.52 along c, with a root mean square of 3.29. On their own k-mesh, these sums have 0.36 states per eV and atom at the Fermi level.", "The resistivity times λ is 17.8 × 10⁻¹⁶ Ω m² along b, 19.7 along a and 35.3 along c, with a harmonic mean of 22.2."]}, "run_times": {"this_property": ["r²SCAN single point with band energies (8 atoms, 288 k-points, bands at 102 k-points): 41 s on 4 vCPUs (AMD EPYC).", "r²SCAN single point with band energies, 6 runs (8 atoms, 288 k-points): from 19 s (bands at 642 k-points) to 56 s (bands at 1,615 k-points) on 16 vCPUs (AMD EPYC), summing to 2.8 min.", "BoltzTraP2, band interpolation and Boltzmann transport, 4 runs (8 atoms, 5 bands): from 4 s (102 irreducible k-points) to 15 s (1,615 irreducible k-points) on 4 vCPUs (Intel Xeon), summing to 28 s.", "Together these used 49 vCPU-minutes."]}}